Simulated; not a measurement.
{"formula": "BaNiZr2N4", "space_group": "Cmcm", "property": "relaxed structure and formation energy", "method": {"name": "r²SCAN", "program": "dft", "known_error": "On magnetic metals in our tests, it missed measured formation enthalpies by 0.08 eV per atom and volumes by 2% on average. Its competing phases and elements may have used any of our builds. Put on one zero, their energies agreed within 0.13 meV per atom in nine of ten, but about one magnetic run in fifty ended in another state."}, "notes": ["A learned potential took the relaxation's first steps, and DFT finished it. No distortion of lower symmetry was looked for, except any that an order of spins or orbitals brings, so the crystal may be unstable against one.", "The hull is built from a list of measured and predicted phases of these elements, in the same method. Most of those were relaxed by a learned potential and then loosely by DFT, which in a few left the potential's cell as it was.", "In our tests the cohesive energies of 22 transition metals missed by 0.4 eV per atom on average, and a compound carries its elements' errors in proportion.", "The states at the Fermi level are averaged over about 0.1 eV.", "A label such as N1 counts that element's sites, in the structure's order.", "Our list of phases has no other structure of this formula, so none was compared.", "r²SCAN can give a metal moments that are too large, or that the real one lacks, and can choose the wrong order."], "caution": "Some of these results are doubtful; see the notes after them.", "values": {"formation_energy_eV_per_atom": -1.265, "energy_above_hull_meV_per_atom": 37, "cohesive_energy_eV_per_atom": 5.92, "band_gap_eV": 0.0, "states_at_fermi_level_per_eV_per_atom": 0.12, "unenhanced_sommerfeld_coefficient_mJ_per_K2_per_mol_of_atoms": 0.29, "density_g_per_cm3": 6.63, "volume_Å3_per_atom": 13.61, "magnetic_order": "antiferromagnetic", "kind_of_order_is_decided_in_this_method": true, "net_moment_μB_per_formula_unit": 0.0, "dimensions_of_bonding": 3, "is_polar": false, "nearest_neighbours_Å": {"Ni–N": 1.91, "Zr–N": 2.15, "Ba–N": 2.72}, "neighbours": {"Ba": "8 N (2 at 2.72, 4 at 2.91 and 2 at 3.06 Å) and 3 Ni (1 at 3.06 and 2 at 3.11 Å) [1 more N at 3.54 Å]", "Ni": "4 N (2 at 1.91 and 2 at 1.94 Å) and 4 Zr at 2.85 Å [NiN₄ tetrahedron, angles 104 to 122°]", "Zr": "6 N at 2.15 to 2.36 Å, 2 Ni at 2.85 Å and 5 Zr (2 at 3.30, 1 at 3.31 and 2 at 3.35 Å) [ZrN₆ octahedron, angles 82 to 100°]", "N1": "4 Zr at 2.36 Å and 2 Ba at 3.06 Å", "N2": "2 Ni at 1.91 Å (122° apart), 2 Zr at 2.33 Å and 2 Ba at 2.72 Å", "N3": "1 Ni at 1.94 Å, 3 Zr (1 at 2.15 and 2 at 2.23 Å) and 2 Ba at 2.91 Å"}, "shortest_distances_of_other_pairs_Å": {"Ba–Ba": 3.35, "Ni–Ni": 3.35, "Ba–Zr": 3.78}, "lowest_mixture_of_other_formulas": [{"formula": "Zr3N4", "space_group": "Pnma", "share_of_atoms": 0.438, "formation_energy_eV_per_atom": -1.806, "structure_is_from": "the Materials Project"}, {"formula": "BaZrN2", "space_group": "P4/nmm", "share_of_atoms": 0.25, "formation_energy_eV_per_atom": -1.534, "structure_is_from": "the Materials Project"}, {"formula": "BaN2", "space_group": "C2/c", "share_of_atoms": 0.188, "formation_energy_eV_per_atom": -0.68, "structure_is_from": "the Materials Project"}, {"formula": "Ni", "share_of_atoms": 0.125}], "energy_above_that_mixture_meV_per_atom": 37}, "structure": {"cell": {"a": 3.353, "b": 11.36, "c": 11.431}, "sites": [["Ba", "4c", 0, 0.0975, 0.25], ["Ni", "4c", 0, 0.8279, 0.25], ["Zr", "8f", 0, 0.3639, 0.0515], ["N", "4a", 0, 0, 0], ["N", "4c", 0, 0.4093, 0.25], ["N", "8f", 0, 0.2551, 0.602]], "relaxed_in": "r²SCAN", "before_relaxation": {"source": "a calculated one from the Alexandria database", "space_group": "Cmcm", "cell": {"a": 3.368, "b": 11.426, "c": 11.503}, "sites": [["Ba", "4c", 0, 0.1016, 0.25], ["Ni", "4c", 0, 0.832, 0.25], ["Zr", "8f", 0, 0.3641, 0.0514], ["N", "4a", 0, 0, 0], ["N", "4c", 0, 0.4062, 0.25], ["N", "8f", 0, 0.2563, 0.6033]]}}, "notes_on_the_results": {"notes": ["Through its 8 N, Ba shares faces with 2 Ba, edges with 3 Ni and 10 Zr, and corners with 2 Ba, 2 Ni and 4 Zr. Through its 4 N, Ni shares edges with 3 Ba and 4 Zr, and corners with 2 Ba, 2 Ni (Ni–N–Ni 122°) and 2 Zr. Through its 6 N, Zr shares edges with 5 Ba, 2 Ni and 5 Zr, and corners with 2 Ba, 1 Ni and 3 Zr (Zr–N–Zr 154 to 180°).", "The formation energy is relative to bcc Ba, ferromagnetic fcc Ni, ω-Zr (lower in r²SCAN than its usual form) and N₂ molecules.", "Its electrons could fill whole bands, but these overlap the next by at least 1.20 eV.", "Without a U, r²SCAN may turn an insulating nitride with moments into a metal: in our tests HSE06 opened a gap of over 0.3 eV in 12 of 40 such metals."]}, "run_times": {"relaxation_and_ground_state": ["The learned potential PET-OMat, first guess at the structure, which DFT may not use (16 atoms): 12 s on 4 vCPUs (AMD EPYC).", "r²SCAN single point, 2 runs (16 atoms): 23 s (225 k-points, light settings) and 27 s (48 k-points, spin-polarised) on 4 vCPUs (Intel Xeon).", "r²SCAN single point, 17 runs (spin-polarised): from 7 s (16 atoms, 225 k-points, light settings) to 4.4 min (64 atoms, 144 k-points) on 16 vCPUs, summing to 11 min.", "r²SCAN relaxation, 5 runs: from 15 s (16 atoms, 192 k-points, 7 steps) to 65 s (64 atoms, 48 k-points, spin-polarised, 6 steps) on 16 vCPUs, summing to 3.3 min.", "r²SCAN single point with band energies (16 atoms, 576 k-points, bands at 206 k-points, spin-polarised): 2.1 min on 16 vCPUs (Intel Xeon).", "Together these used 4.4 vCPU-hours."]}}